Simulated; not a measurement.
{"material": "amorphous SiO₂/largely crystalline HfO₂ with an oxide layer of 50% Cs and 50% Tl", "family": "dipole layers between amorphous silica and largely crystalline hafnia", "design": {"dopant": "Tl", "codopant": "Cs", "share": 50}, "added_cations_1e14_per_cm2": {"Cs": 3.63, "Tl": 3.63}, "method": "Learned potentials made this structure. NEP89 quenched the two films, and PET-MAD relaxed them, and then, with every mass set to 25 u, melted the middle of the stack at 5000 K, held it at 3200 K for 4.5 ps, cooled it to 1400 K in 9 ps and then to 100 K, and relaxed it. r²SCAN at 500 eV (PAW, Γ point, dipole correction) then relaxed it for up to 12 steps, towards 0.12 eV/Å. Atoms tagged 0 stayed where the potentials put them, and those tagged 2 moved as one body. The undoped stacks' and crystalline oxides' values were calculated beforehand in the DFT code, with the same PAW files. A threshold shift is the vacuum step of a blank, which is the same stack with a layer of HfO₂, less this stack's.", "check_against_measurements": "This method missed its check: for six elements, differences between mean shifts were 0.32 V off, where 0.25 was allowed and predicting no change gives 0.44. That supports a large change's direction, and not its size. The other quantities are unchecked. No measured shift was compared for Cs. No measured shift was compared for Tl.", "limits": "There is no silicon channel, gate metal or fixed charge, and the layer was put at the interface by hand. The potentials have no explicit long-range electrostatics. PET-MAD's energies favour large dipoles more than r²SCAN's do, so it probably exaggerates differences between layers. The slab's free faces can set its gap. The melt's height is fixed by an assumed volume for each oxide, which the added thickness mostly repeats.", "note": "This is one small glass. Its step scatters from glass to glass by 0.6 to 1.2 V, depending on the layer, so only the mean of many is a prediction. A state's shares are as the DFT code divides it among the atoms, and another division would give other shares.", "zero_of_the_shifts": "The blank only adds HfO₂ to HfO₂, which should shift nothing, yet its vacuum step lies 0.26 ± 0.05 V from that of the stack with no layer, for an unknown cause. So the zero of these shifts is unsure by about that much, and those from the blank were mostly more negative than the measured ones.", "threshold_shift_of_all_cells_V": {"mean": -1.722, "standard_error": 0.103, "cells": 122, "mean_from_the_stack_with_no_layer": -1.457}, "r2SCAN": {"vacuum_step_hafnia_less_silica_eV": -0.205, "slab_gap_eV": 3.783, "highest_filled_state_shares": {"Si": 0.03, "O": 0.69, "Hf": 0.02, "Tl": 0.26, "Cs": 0.01}, "lowest_empty_state_shares": {"Si": 0.0, "O": 0.41, "Hf": 0.59, "Tl": 0.0, "Cs": 0.0}, "threshold_shift_V": -1.168, "largest_force_left_eV_per_angstrom": 0.215, "dopants": {"Cs": {"effective_coordination_number": 6.09, "oxygen_bond_angstrom": 3.123, "share_of_its_oxygens_on_Si": 0.74, "share_of_its_oxygens_on_Hf": 0.33}, "Tl": {"effective_coordination_number": 2.05, "oxygen_bond_angstrom": 2.496, "share_of_its_oxygens_on_Si": 0.62, "share_of_its_oxygens_on_Hf": 0.5}}, "Si_O_Si_bridges": 44, "oxygens_on_one_Si": 8, "O_O_bonds": 0}, "structure_from_the_learned_potentials": {"cell_angstrom": [10.5, 10.5, 30.0], "elements": "Si Si Si O Si O Si O O O O Si Si Si Si O O Si O Si Si O O Si O Si O O Si O O Si O Si O Si Si O Si Si Si O O O O O O O O Si O O O O Si O O O O O O O O O O O O O O O O O O Hf Hf O O O O O O O O O Hf O O O O O O O O Hf O O O Hf O Hf O O Hf O Hf Hf Hf O O O Hf O O Hf Hf O O Hf O O Hf Hf O O O Hf Hf O O Hf Hf O Hf O O O O Hf Hf O O Hf O O O Tl Tl Tl Cs Cs Cs O O Tl Cs O", "tags": "101111000111011101011101101001101000010001110000010101001001000001010111211112112111222122212111221211221122222222112222112121111211212112121221111111111111", "positions_angstrom": [[0.274, 4.501, 13.415], [4.583, 10.281, 6.268], [4.582, 6.155, 10.674], [0.541, 1.308, 11.046], [8.892, 8.276, 12.28], [8.222, 3.985, 10.24], [7.96, 3.932, 8.653], [3.571, 0.845, 5.51], [2.392, 4.998, 7.772], [2.593, 1.163, 12.545], [5.76, 6.844, 9.782], [6.386, 6.784, 12.876], [2.43, 1.911, 6.026], [3.901, 0.642, 11.691], [4.302, 3.082, 10.526], [3.323, 0.559, 10.08], [4.439, 0.126, 7.87], [1.693, 2.24, 11.714], [9.932, 1.533, 7.526], [8.171, 4.35, 11.849], [10.068, 0.067, 10.728], [4.861, 6.819, 12.116], [4.771, 2.489, 9.048], [9.717, 3.697, 16.193], [4.832, 4.561, 10.753], [3.667, 1.329, 8.672], [3.178, 6.417, 9.9], [2.744, 3.464, 5.598], [8.448, 7.494, 6.824], [6.182, 6.508, 14.412], [4.528, 9.856, 12.26], [3.612, 7.319, 6.555], [1.183, 3.302, 12.761], [7.721, 10.218, 6.086], [0.664, 5.128, 5.906], [2.115, 6.365, 8.603], [6.062, 6.389, 8.293], [7.16, 5.61, 12.047], [2.249, 4.91, 6.147], [8.604, 1.15, 8.38], [9.87, 1.815, 5.922], [2.647, 3.053, 10.634], [9.276, 9.899, 11.973], [9.135, 7.58, 10.776], [9.361, 3.34, 5.585], [0.924, 1.578, 5.457], [7.606, 2.42, 8.195], [9.434, 7.773, 8.102], [8.337, 8.736, 5.784], [10.143, 7.837, 9.545], [4.711, 6.505, 7.433], [4.859, 2.013, 11.614], [7.852, 10.403, 7.699], [9.794, 7.817, 13.456], [9.651, 4.77, 6.328], [9.295, 4.494, 7.901], [0.749, 6.656, 9.408], [6.132, 10.405, 5.741], [3.072, 6.178, 5.498], [9.668, 4.843, 12.27], [4.128, 8.732, 5.968], [7.008, 7.414, 7.518], [8.808, 6.131, 5.994], [6.715, 4.896, 8.283], [2.352, 7.602, 7.564], [0.257, 9.349, 9.853], [8.712, 0.802, 5.343], [10.014, 3.668, 14.611], [2.51, 1.845, 7.654], [8.875, 0.773, 9.887], [7.27, 8.151, 12.534], [7.638, 3.142, 12.744], [8.612, 1.561, 24.584], [2.632, 6.655, 20.561], [3.884, 10.182, 20.483], [1.138, 5.663, 14.026], [2.151, 4.704, 20.103], [8.582, 3.312, 22.63], [8.196, 4.301, 16.348], [8.974, 3.448, 19.107], [0.928, 8.547, 24.657], [7.274, 5.524, 20.4], [4.459, 1.579, 21.03], [3.812, 7.002, 19.056], [4.737, 5.05, 23.114], [8.616, 8.554, 24.593], [8.579, 10.301, 22.637], [4.588, 5.453, 21.005], [5.856, 3.303, 22.817], [3.366, 1.554, 24.596], [8.585, 6.812, 22.628], [5.754, 1.602, 16.547], [0.612, 6.806, 22.828], [2.852, 2.766, 20.198], [0.291, 10.289, 18.435], [6.13, 6.36, 18.051], [3.368, 8.545, 24.584], [7.326, 6.803, 24.21], [5.02, 10.323, 18.902], [9.992, 5.058, 23.115], [9.777, 0.976, 20.722], [4.847, 8.481, 21.07], [7.321, 3.307, 24.21], [3.333, 6.783, 22.636], [9.008, 6.882, 20.422], [0.272, 4.709, 19.162], [9.992, 8.553, 23.127], [3.327, 10.306, 22.639], [3.328, 3.294, 22.63], [3.366, 5.041, 24.59], [9.993, 1.555, 23.122], [0.926, 1.556, 24.652], [0.923, 5.056, 24.648], [7.324, 10.305, 24.218], [5.679, 6.869, 20.024], [7.117, 1.592, 20.953], [0.604, 3.305, 22.831], [2.077, 10.301, 24.227], [6.177, 8.551, 24.642], [0.606, 10.303, 22.844], [7.743, 3.485, 20.704], [7.505, 4.975, 18.082], [6.171, 5.054, 24.639], [9.77, 8.734, 21.017], [8.613, 5.062, 24.581], [9.831, 1.539, 18.515], [5.698, 1.665, 18.391], [0.953, 2.726, 19.168], [9.073, 6.11, 18.562], [2.076, 6.797, 24.221], [0.741, 9.957, 20.277], [2.291, 8.747, 20.542], [4.736, 1.555, 23.12], [7.404, 8.262, 20.157], [6.174, 1.56, 24.643], [2.162, 0.846, 20.367], [0.669, 6.688, 19.833], [4.744, 8.549, 23.117], [7.956, 10.346, 20.543], [5.852, 10.304, 22.833], [0.28, 4.53, 17.103], [2.076, 3.301, 24.219], [5.858, 6.8, 22.819], [3.867, 2.623, 18.567], [9.777, 2.127, 16.627], [3.851, 5.425, 17.231], [8.148, 1.329, 14.113], [10.416, 7.094, 15.615], [2.699, 1.978, 15.799], [6.357, 9.647, 10.159], [2.203, 8.063, 12.777], [9.69, 4.939, 21.028], [7.975, 0.61, 18.685], [5.945, 4.002, 14.485], [6.374, 8.94, 16.242], [6.47, 3.493, 19.023]]}, "structure_after_r2SCAN": {"cell_angstrom": [10.5, 10.5, 30.0], "elements": "Si Si Si O Si O Si O O O O Si Si Si Si O O Si O Si Si O O Si O Si O O Si O O Si O Si O Si Si O Si Si Si O O O O O O O O Si O O O O Si O O O O O O O O O O O O O O O O O O Hf Hf O O O O O O O O O Hf O O O O O O O O Hf O O O Hf O Hf O O Hf O Hf Hf Hf O O O Hf O O Hf Hf O O Hf O O Hf Hf O O O Hf Hf O O Hf Hf O Hf O O O O Hf Hf O O Hf O O O Tl Tl Tl Cs Cs Cs O O Tl Cs O", "tags": "101111000111011101011101101001101000010001110000010101001001000001010111211112112111222122212111221211221122222222112222112121111211212112121221111111111111", "positions_angstrom": [[0.021, 4.163, 13.582], [4.583, 10.281, 6.268], [4.576, 6.133, 10.674], [0.517, 1.319, 11.011], [8.923, 8.262, 12.277], [8.222, 3.923, 10.231], [7.96, 3.932, 8.653], [3.571, 0.845, 5.51], [2.392, 4.998, 7.772], [2.543, 1.084, 12.527], [5.738, 6.837, 9.777], [6.43, 6.745, 12.805], [2.43, 1.911, 6.026], [3.841, 0.57, 11.669], [4.288, 3.048, 10.55], [3.291, 0.544, 10.055], [4.439, 0.126, 7.87], [1.66, 2.209, 11.748], [9.932, 1.533, 7.526], [8.035, 4.27, 11.831], [10.057, 0.062, 10.731], [4.872, 6.795, 12.116], [4.771, 2.489, 9.048], [9.105, 3.034, 16.036], [4.816, 4.534, 10.77], [3.667, 1.329, 8.672], [3.173, 6.393, 9.899], [2.744, 3.464, 5.598], [8.448, 7.494, 6.824], [6.281, 6.342, 14.32], [4.48, 9.78, 12.224], [3.612, 7.319, 6.555], [1.132, 3.206, 12.854], [7.721, 10.218, 6.086], [0.664, 5.128, 5.906], [2.115, 6.365, 8.603], [6.062, 6.389, 8.293], [7.189, 5.656, 11.877], [2.249, 4.91, 6.147], [8.604, 1.15, 8.38], [9.87, 1.815, 5.922], [2.635, 3.049, 10.707], [9.28, 9.883, 11.978], [9.142, 7.574, 10.767], [9.361, 3.34, 5.585], [0.924, 1.578, 5.457], [7.606, 2.42, 8.195], [9.434, 7.773, 8.102], [8.337, 8.736, 5.784], [10.148, 7.843, 9.542], [4.711, 6.505, 7.433], [4.821, 1.932, 11.607], [7.852, 10.403, 7.699], [9.842, 7.762, 13.427], [9.651, 4.77, 6.328], [9.295, 4.494, 7.901], [0.748, 6.658, 9.399], [6.132, 10.405, 5.741], [3.072, 6.178, 5.498], [9.522, 4.613, 12.383], [4.128, 8.732, 5.968], [7.008, 7.414, 7.518], [8.808, 6.131, 5.994], [6.715, 4.896, 8.283], [2.352, 7.602, 7.564], [0.245, 9.359, 9.836], [8.712, 0.802, 5.343], [9.695, 3.107, 14.53], [2.51, 1.845, 7.654], [8.855, 0.758, 9.887], [7.293, 8.139, 12.542], [7.279, 3.151, 12.666], [7.693, 0.753, 24.423], [1.781, 5.88, 20.398], [2.997, 9.373, 20.328], [0.718, 5.32, 14.385], [1.28, 3.916, 20.011], [7.662, 2.504, 22.469], [7.564, 3.623, 16.101], [8.109, 2.678, 18.895], [0.008, 7.739, 24.497], [6.395, 4.734, 20.214], [3.564, 0.779, 20.882], [2.937, 6.176, 18.852], [3.817, 4.241, 22.953], [7.696, 7.745, 24.433], [7.66, 9.492, 22.477], [3.709, 4.669, 20.833], [4.937, 2.494, 22.657], [2.447, 0.745, 24.435], [7.665, 6.003, 22.468], [4.905, 0.861, 16.46], [-0.308, 5.997, 22.668], [1.957, 1.973, 20.092], [-0.553, 9.531, 18.254], [5.315, 5.538, 17.847], [2.448, 7.736, 24.423], [6.406, 5.994, 24.05], [4.196, 9.546, 18.798], [9.073, 4.249, 22.954], [8.894, 0.186, 20.551], [3.918, 7.636, 20.902], [6.401, 2.499, 24.049], [2.413, 5.974, 22.475], [8.119, 6.099, 20.265], [-0.574, 3.939, 19.065], [9.073, 7.744, 22.966], [2.407, 9.498, 22.478], [2.408, 2.485, 22.47], [2.446, 4.232, 24.429], [9.073, 0.746, 22.962], [0.006, 0.747, 24.492], [0.003, 4.247, 24.487], [6.404, 9.496, 24.057], [4.804, 6.058, 19.812], [6.226, 0.821, 20.718], [-0.315, 2.496, 22.671], [1.157, 9.492, 24.067], [5.257, 7.742, 24.481], [-0.314, 9.494, 22.683], [6.893, 2.726, 20.516], [6.702, 4.171, 17.851], [5.252, 4.245, 24.479], [8.869, 7.952, 20.85], [7.693, 4.253, 24.42], [8.991, 0.787, 18.321], [4.806, 0.926, 18.3], [0.07, 1.939, 19.071], [8.214, 5.322, 18.411], [1.156, 5.988, 24.06], [-0.147, 9.17, 20.102], [1.406, 7.955, 20.328], [3.816, 0.746, 22.959], [6.517, 7.469, 19.948], [5.254, 0.752, 24.482], [1.281, 0.042, 20.208], [-0.218, 5.9, 19.734], [3.824, 7.74, 22.957], [7.075, 9.577, 20.36], [4.932, 9.495, 22.673], [-0.416, 3.846, 17.041], [1.157, 2.492, 24.058], [4.938, 5.991, 22.658], [2.975, 1.863, 18.452], [9.069, 1.452, 16.44], [2.938, 4.538, 17.098], [7.071, 1.01, 13.817], [9.593, 6.673, 15.586], [1.92, 1.189, 15.706], [6.352, 9.622, 10.153], [2.222, 7.69, 13.262], [8.765, 4.118, 20.873], [7.159, -0.183, 18.498], [5.542, 4.004, 14.269], [5.987, 8.348, 16.485], [5.632, 2.732, 18.831]]}, "run_times": ["melt and quench of 2 cells with the learned potential PET-MAD, 64 runs (156 atoms): 1,880 to 4,487 s each on 4 vCPUs (AMD EPYC, Intel Xeon).", "r²SCAN relaxation, 124 runs (156 atoms): 123 to 1,184 s each on 16 vCPUs (AMD EPYC, Intel Xeon).", "HSE06 single point, 4 runs (156 atoms): 455 to 1,571 s each on 16 vCPUs (AMD EPYC, Intel Xeon)."]}